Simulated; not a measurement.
{"formula": "NbB", "space_group": "Cmcm", "property": "sound speeds, the Debye temperature, and rough estimates of the thermal conductivity", "method": {"name": "Christoffel's equation for sound, starting from the crystal as relaxed in vdW-DF2", "program": "VASP 6.6.1", "run_in": "vdW-DF2", "by_quantity": ["Debye temperature, longitudinal speed of sound, transverse speed of sound: vdW-DF2, from the elastic constants"], "in_general": "The elastic constants, from strained cells in the ground state's own method, give the speeds and the Debye temperature. Cahill's model gives the conductivity of a glass, and Slack's formula a rough one for the crystal, with no scattering calculated and the anharmonicity guessed from Poisson's ratio. In our test on 51 measured crystals, with r²SCAN's elastic constants, Slack's was typically off by a factor of 2.6, either way. The ground state's own program gives the stresses. Our own scripts fit the elastic constants to them, and apply the published formulas."}, "structure": {"cell": {"a": 3.362, "b": 8.904, "c": 3.199}, "sites": [["Nb", "4c", 0, 0.1451, 0.25], ["B", "4c", 0, 0.4438, 0.25]], "relaxed_in": "vdW-DF2", "starting_structure": "a measured one from the Crystallography Open Database"}, "values": {"longitudinal_sound_speed_of_a_polycrystal_in_km/s": 8.07, "shear_sound_speed_of_a_polycrystal_in_km/s": 4.92, "Debye_mean_of_the_sound_speeds_in_km/s": 5.43, "highest_sound_speed_in_any_direction_in_km/s": 8.45, "lowest_sound_speed_in_any_direction_in_km/s": 4.53, "acoustic_impedance_of_a_polycrystal_in_MRayl": 58.0, "Debye_temperature_from_the_elastic_constants_in_K": 707, "least_lattice_thermal_conductivity_at_300_K_by_Cahill's_model_in_W/(m_K)": 1.42, "lattice_thermal_conductivity_at_300_K_by_Slack's_formula_in_W/(m_K)": null}, "notes_on_the_results": {"notes": ["Sound, from the elastic constants by VASP's vdW-DF2: in a polycrystal 8.07 km/s lengthwise and 4.92 in shear, from a bulk modulus of 236 GPa, a shear modulus of 174 GPa and a density of 7.19 g/cm³. Its acoustic impedance is 58.0 MRayl.", "The three waves' speeds in km/s are 7.67, 5.44 and 5.12 along a; 7.78, 5.12 and 4.82 along b; 8.10, 5.44 and 4.82 along c. Over all directions they range from 4.53 to 8.45.", "Debye temperature: 707 K, from a mean speed of 5.43 km/s, which is over the single crystal's directions and weights the slowest waves most.", "Cahill's model gives 1.42 W/(m K) at 300 K for the conductivity that its lattice would have as a glass, which is roughly the least that it could have.", "In vdW-DF2 it is a metal, whose electrons carry and scatter heat, so Slack's estimate is left out."]}, "run_times": {"this_calculation": ["The learned potential PET-OMat, finite-difference Hessian to precondition DFT's relaxation, 6 runs (4 atoms): 8 to 11 s each on 4 vCPUs (AMD EPYC), summing to 54 s.", "VASP, vdW-DF2 relaxation in a fixed cell for the elastic constants, 6 runs (4 atoms, 11,132 k-points, 3 steps): 26 to 46 min each on 16 vCPUs, summing to 3.6 h.", "Together these used 57 vCPU-hours."]}}